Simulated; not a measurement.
{"formula": "Ra3MgNb2O9", "space_group": "P-3m1", "property": "relaxed structure and formation energy", "method": {"name": "r²SCAN", "program": "dft", "known_error": "On oxides and halides in our tests, it missed measured formation enthalpies by 0.07 eV per atom and volumes by 1% on average."}, "notes": ["A learned potential took the relaxation's first steps, and DFT finished it. No distortion of lower symmetry was looked for, except any that an order of spins or orbitals brings, so the crystal may be unstable against one.", "The values with spin–orbit coupling rest on a further run, with no atom moved. All the others leave it out.", "The hull is built from a list of measured and predicted phases of these elements, in the same method. Most of those were relaxed by a learned potential and then loosely by DFT, which in a few left the potential's cell as it was.", "In our tests the cohesive energies of 22 transition metals missed by 0.4 eV per atom on average, and a compound carries its elements' errors in proportion.", "A label such as Ra1 counts that element's sites, in the structure's order.", "The formation energy is relative to bcc Ra, hcp Mg, bcc Nb and O₂ molecules.", "Our list of phases has no other structure of this formula, so none was compared.", "Nearly all the compounds of Ra from which the hull is built are copies of like elements' compounds, so a missing competing phase is likelier than usual.", "Radium has no stable isotope, so this crystal is radioactive.", "In a wide-gap oxide of Ti, V, Nb, Ta, Mo or W, the gap in r²SCAN is typically 0 to 15% below the measured edge of absorption, by our tests."], "values": {"formation_energy_eV_per_atom": -3.117, "energy_above_hull_meV_per_atom": 0, "cohesive_energy_eV_per_atom": 6.09, "band_gap_eV": 3.33, "gap_is_direct": false, "least_direct_gap_eV": 3.46, "density_g_per_cm3": 7.98, "volume_Å3_per_atom": 14.31, "magnetic_order": "none", "formation_energy_with_spin_orbit_eV_per_atom": -3.116, "band_gap_with_spin_orbit_eV": 3.29, "least_direct_gap_with_spin_orbit_eV": 3.31, "dimensions_of_bonding": 3, "is_polar": false, "nearest_neighbours_Å": {"Nb–O": 1.93, "Mg–O": 2.17, "Ra–O": 2.92}, "neighbours": {"Ra1": "12 O (6 at 2.92 and 6 at 2.93 Å) [RaO₁₂ cuboctahedron]", "Ra2": "12 O (9 at 2.94 and 3 at 2.96 Å) [RaO₁₂ cuboctahedron]", "Mg": "6 O at 2.17 Å [MgO₆ octahedron]", "Nb": "6 O (3 at 1.93 and 3 at 2.12 Å) [NbO₆ octahedron]", "O1": "2 Nb at 2.12 Å (180° apart) and 4 Ra (2 at 2.93 and 2 at 2.94 Å)", "O2": "1 Nb at 1.93 Å, 1 Mg at 2.17 Å and 4 Ra (1 at 2.92, 2 at 2.94 and 1 at 2.96 Å)"}, "shortest_distances_of_other_pairs_Å": {"Ra–Nb": 3.52, "Ra–Mg": 3.59}, "lowest_mixture_of_other_formulas": [{"formula": "Ra3Nb2O8", "space_group": "R-3m", "share_of_atoms": 0.867, "formation_energy_eV_per_atom": -3.097, "structure_is_by_analogy": true}, {"formula": "MgO", "space_group": "Fm-3m", "share_of_atoms": 0.133, "formation_energy_eV_per_atom": -2.973, "structure_is_from": "the Materials Project"}], "energy_above_that_mixture_meV_per_atom": -37}, "structure": {"cell": {"a": 5.868, "c": 7.2}, "sites": [["Ra", "1a", 0, 0, 0], ["Ra", "2d", "1/3", "2/3", 0.3329], ["Mg", "1b", 0, 0, 0.5], ["Nb", "2d", "1/3", "2/3", 0.8223], ["O", "3e", 0.5, 0, 0], ["O", "6i", 0.1736, 0.8264, 0.6765]], "relaxed_in": "r²SCAN", "before_relaxation": {"source": "a guess, made by putting other elements into another crystal's structure, with its cell estimated from like compounds, by learned potentials and a fit to DFT's volumes", "space_group": "P-3m1", "cell": {"a": 5.86, "c": 7.18}, "sites": [["Ra", "1a", 0, 0, 0], ["Ra", "2d", "1/3", "2/3", 0.3316], ["Mg", "1b", 0, 0, 0.5], ["Nb", "2d", "1/3", "2/3", 0.8235], ["O", "3e", 0.5, 0, 0], ["O", "6i", 0.1725, 0.8275, 0.6751]]}}, "notes_on_the_results": {"notes": ["Through its 12 O, Ra1 shares faces with 6 Ra, 2 Mg and 6 Nb, and corners with 12 Ra. Through its 12 O, Ra2 shares faces with 6 Ra, 3 Mg and 5 Nb, and corners with 12 Ra. Through its 6 O, Mg shares faces with 8 Ra, and corners with 6 Nb. Through its 6 O, Nb shares faces with 8 Ra, and corners with 3 Mg and 3 Nb (Nb–O–Nb 180°).", "The relaxed crystal is itself among the listed phases, one built by analogy with a form of Ba₃MgNb₂O₉.", "No moments survive from a start with parallel spins.", "The band gap is indirect, from A to Γ. The least direct gap lies at Γ."]}, "run_times": {"relaxation_and_ground_state": ["The learned potential PET-MAD, first guess at the structure, which DFT may not use (15 atoms): 10 s on 4 vCPUs (Intel Xeon).", "r²SCAN single point, 3 runs (15 atoms): from 8 s (36 k-points) to 40 s (4×4×4 k-mesh, spin-polarised) on 4 vCPUs (Intel Xeon), summing to 70 s.", "r²SCAN relaxation (15 atoms, 4×4×4 k-mesh, 7 steps): 70 s on 4 vCPUs (Intel Xeon).", "r²SCAN single point with band energies, 2 runs (15 atoms, 4×4×4 k-mesh): 11 s (bands at 7 k-points) and 21 s (bands at 39 k-points) on 4 vCPUs (Intel Xeon).", "r²SCAN+SOC single point with band energies (15 atoms, 36 k-points, bands at 8 k-points): 32 s on 16 vCPUs (Intel Xeon).", "Together these used 21 vCPU-minutes."]}}